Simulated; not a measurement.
{"film": "amorphous InGaZnO₄ (cooled at 270 K/ps)", "defect": "one added H", "method": "Plane-wave PAW DFT in VASP 6.6.1, with the potentials In_d, Ga_d_GW, Zn, O and H, at 450 eV, in a periodic amorphous cell of about 72 metal atoms, made self-consistent at the one k-point (¼, ¼, ¼). Each run begins with a rough one in PBEsol, which in a charged cell gives a BRMIX warning, as it starts from neutral atoms. Every run is a single point at a structure that r²SCAN relaxed in our DFT code, in a cell that a learned potential had quenched. A defect's structure is a minimum from a search about one site. It needn't be the lowest there, nor its charge the stable one. The cell has one defect for about 100 O, and a uniform background cancels any charge. Its O are matched to the perfect film's by the least movement, which also names any vacant site, and a distance from the defect is from the nearest of that site and its H. r²SCAN and LAK are meta-GGAs, and HSE06 is a screened hybrid. A shift is a core electron's binding energy, as XPS sees it, less its element's mean in the perfect cell. An initial-state shift has no hole, and is that of the depth of r²SCAN's 1s level, for the metals too. A shift with the hole comes from the cost in total energy of taking an electron from one atom's O 1s, In 3d, Ga 2p or Zn 2p shell and out of the cell, while the valence electrons relax, without spin, and the atoms and the other core electrons are held. That cost less the 1s level's depth is set against its mean over eight O, or two atoms of that metal, drawn at random from the perfect cell, and the difference is added to the initial-state shift. A defect's cell is aligned with the perfect one on the levels of the half of the atoms that lie furthest from the defect. The atoms described are any hydroxyl's O, the nearest metal to any H on metal and, where electrons are trapped, the nearby metal or pair of metals whose spheres gain most s electrons in r²SCAN. Beside an H, those must also match the metals that hold the electrons in our DFT code. If that leaves no O or no metal, the most changed one is added, which is that within 4 Å whose 1s level the defect moves most, up or down. In, Ga and Zn count as bonded to O within 2.65, 2.35 and 2.5 Å, and to H within 2.45, 2.2 and 2.25, and H to O within 1.3.", "film's_making": "The film is modelled by 8 cubic, periodic and stoichiometric cells of 168 atoms, with no surface and no hydrogen of their own. A learned potential cooled each from a melt, at 270 K/ps from 1,900 to 700 K, at no pressure. r²SCAN relaxed the cells to zero pressure, though a cube keeps a shear stress of about 1 GPa, and aged them: it put a vacancy (neutral, and +2) or a proton at each O, or a hydride beside each metal atom, relaxed, undid that and relaxed again, and kept any form that was over 0.04 eV lower with no O–O or metal–metal bond. A wider search can still find lower ones. A sputtered or ALD film isn't made so, and its structure may differ.", "known_errors": "An initial-state shift can have the wrong sign beside a defect: in our first 450 or so defects, r²SCAN's hole added 0.4 to 1.0 eV at a hydroxyl, and took 0.3 to 1.0 eV from a metal with trapped electrons, 0.2 ± 0.1 from a hydride's metal and 0.1 ± 0.2 from an O beside a vacancy. Beside a charged defect that was alone, with no free carriers, the shifts would be roughly 0.2 eV higher for each positive charge and lower for each negative one, which can be 100% of them, and that isn't added. The few drawn atoms leave the zero of the shifts with a hole unsure by about 0.04 eV, or 8% of a shift of 0.5 eV. In five defects' cells, a cutoff of 600 eV or four k-points moved r²SCAN's shifts by at most 0.01 eV, or 2% of their mean size. Between gases, such shifts were within about 5% of those of PySCF with all electrons, though each metal had only two or three gases. No larger cell was tried, and no second code has repeated a film.", "lab_check": "Against hydroxyls' measured O 1s shifts in eight crystalline hydroxides and oxyhydroxides, r²SCAN's were 14% (0.16 eV) off on average, mostly too small, which passes our bar of 25%. LAK's and HSE06's were 12% off. In amorphous InGaZnO₄, ZnGa₂O₄ and ZnAl₂O₄, seven separations of O 1s from a metal's line, less the same in that metal's own oxide, were 92% (0.23 eV) off in r²SCAN, which misses that bar, though the sources themselves scatter by 0.1 to 0.3 eV. The shifts of metal–metal bonds in GaSe and InSe had the right sign and were 33% too small, but are too few for a test. No shift at a vacancy or a hydride was checked.", "series": "XPS shifts: added H atoms in amorphous InGaZnO₄ (cooled at 270 K/ps)", "cell": {"name": "cell 5, site 112", "atoms_with_no_defect": "In24 Ga24 Zn24 O96", "side_Å": 12.91, "film's_density_g/cm³": 5.75}, "charge": "−1", "hydrogen_is": "H on metal", "atoms_within_4_Å_of_the_defect_or_described_below,_by_their_numbers_in_this_cell,_xyz_in_Å": "H 168: 0.00 0.00 0.00; Zn 66: -0.20 0.63 -1.45; In 8: 1.32 -0.74 1.03; O 74: -0.55 -0.87 2.31; O 90: 1.54 1.28 1.62; O 92: 0.09 -1.18 -2.32; O 160: -0.80 2.76 -0.13; O 79: -2.07 0.65 -1.95; O 80: 1.12 -2.76 0.19; Zn 67: 1.03 2.78 0.51; Ga 34: -1.89 -1.95 1.65; O 162: 0.59 2.16 -2.27; In 15: -0.39 -2.99 -1.39; Ga 39: -3.26 0.35 -0.67; O 124: 3.28 -0.78 0.09; O 112: -3.21 -0.79 0.90; O 118: -1.79 -3.05 0.20; Ga 38: -2.15 2.97 1.08; O 81: -2.19 1.88 2.67; Zn 63: -1.77 -0.41 -3.55", "about_this_form": ["The perfect film here is a lower form of the cell, to which the search for this defect led, though the drawn atoms are the first form's.", "This form came from a search for H on metal, which usually isn't the lowest at this charge: in r²SCAN a hydroxyl beside a metal–metal bond is often lower.", "The film doesn't go back once this defect is undone, so its changes include a lasting rearrangement."], "atoms": [{"line": "O 1s of atom 92", "is": "the most changed O within 4 Å", "neighbours_(and_how_many_O_each_metal_has)": "Zn at 1.91 Å (5 O), Zn at 2.03 Å (3 O), In at 2.09 Å (5 O), Zn at 2.36 Å (5 O)", "from_the_defect_Å": 2.6, "in_the_perfect_film": "Zn at 1.98 Å (4 O), Zn at 2.06 Å (4 O), In at 2.23 Å (6 O), In at 2.23 Å (6 O)", "moved_from_there_Å": 1.17, "initial-state_shift_in_r²SCAN_eV": -1.03, "of_which_the_change_from_the_perfect_film_eV": -0.85, "shift_with_the_hole_eV": {"r²SCAN": -1.16, "LAK": -1.22, "HSE06": -1.23}}, {"line": "Zn 2p of atom 66", "is": "the nearest metal to an H on metal", "neighbours": "O at 1.92, 1.94 and 2.03 Å; H at 1.59 Å; nearest metal Zn at 2.82 Å", "from_the_defect_Å": 1.59, "in_the_perfect_film": "O at 1.89, 1.92, 1.97 and 1.98 Å; nearest metal Zn at 2.82 Å", "moved_from_there_Å": 0.45, "initial-state_shift_in_r²SCAN_eV": -0.25, "of_which_the_change_from_the_perfect_film_eV": 0.34, "shift_with_the_hole_eV": {"r²SCAN": -0.68, "LAK": -0.77, "HSE06": -0.75}}], "other_atoms_within_4_Å": {"columns": "the atom (and its neighbours), its distance from the defect in Å, its initial-state shift in r²SCAN, and the change in that from the perfect film, in eV", "rows": ["In 8 (5 O and 1 H, was 6 O) 1.83 0.06 0.17", "O 74 (In2Ga) 2.53 -0.47 -0.23", "O 90 (InGaZn) 2.58 -0.38 -0.03", "O 160 (InGaZn, was GaZn2) 2.88 -0.63 0.16", "O 79 (GaZn2) 2.92 -0.80 -0.27", "O 80 (In2Ga) 2.98 -0.14 0.28", "Zn 67 (4 O, was 5 O) 3.00 0.36 0.24", "Ga 34 (4 O) 3.17 -0.33 -0.15", "O 162 (In2Zn, was In2Zn2) 3.19 -0.52 -0.03", "In 15 (5 O, was 6 O) 3.32 -0.47 -0.24", "Ga 39 (4 O) 3.34 -0.38 -0.06", "O 124 (In2Ga) 3.37 -0.05 0.19", "O 112 (In2Ga2) 3.42 -0.01 -0.04", "O 118 (InGaZn) 3.54 -0.50 -0.34", "Ga 38 (5 O) 3.82 -0.37 0.10", "O 81 (In2GaZn) 3.93 -0.20 -0.14", "Zn 63 (5 O, was 4 O) 3.99 -0.74 -0.56"]}, "initial-state_shifts_in_r²SCAN_of_the_cell's_96_O": {"mean_change_from_the_perfect_film_of_the_11_within_4_Å_eV": -0.12, "greatest_eV": {"here": 1.21, "at_the_same_sites_in_the_perfect_film": 0.99}, "number_over_+0.8_eV": {"here": 4, "at_the_same_sites_in_the_perfect_film": 3}}, "rough_addition_to_the_shifts_beside_the_defect_if_it_were_alone,_with_no_background_or_free_carriers,_as_a_point_charge_in_the_film's_calculated_static_permittivity_eV": -0.21, "mean_seconds_for_one_hole_on_16_vCPUs,_with_the_last_two_starting_from_r²SCAN's_orbitals": {"the start in PBEsol": 244, "r²SCAN": 430, "LAK": 471, "HSE06": 2792}, "run_times": ["r²SCAN ground state, with core levels and field gradients, in VASP, 2 runs (168 to 169 atoms): 787 to 888 s each on 16 vCPUs (AMD EPYC, Intel Xeon).", "single points with a core hole in r²SCAN, then LAK, then HSE06, in VASP, 2 runs (169 atoms): 3,822 to 4,060 s each on 16 vCPUs (AMD EPYC).", "LAK ground state, with core levels and field gradients, in VASP (169 atoms): 787 s on 16 vCPUs (Intel Xeon).", "HSE06 ground state, with core levels and field gradients, in VASP (169 atoms): 3,588 s on 16 vCPUs (Intel Xeon)."]}